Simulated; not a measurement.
{"formula": "Ni2Rh3Ir", "space_group": "P4/mmm", "property": "relaxed structure and formation energy", "method": {"name": "r²SCAN", "program": "dft", "known_error": "On magnetic metals in our tests, it missed measured formation enthalpies by 0.08 eV per atom and volumes by 2% on average. Its competing phases and elements may have used any of our builds. Put on one zero, their energies agreed within 0.13 meV per atom in nine of ten, but about one magnetic run in fifty ended in another state."}, "notes": ["A learned potential took the relaxation's first steps, and DFT finished it. No distortion of lower symmetry was looked for, except any that an order of spins or orbitals brings, so the crystal may be unstable against one.", "The values with spin–orbit coupling rest on a further run, with no atom moved and the spins started along c. All the others leave it out.", "The hull is built from a list of measured and predicted phases of these elements, in the same method. Most of those were relaxed by a learned potential and then loosely by DFT, which in a few left the potential's cell as it was.", "In our tests the cohesive energies of 22 transition metals missed by 0.4 eV per atom on average, and a compound carries its elements' errors in proportion.", "The states at the Fermi level are averaged over about 0.1 eV.", "A label such as Rh1 counts that element's sites, in the structure's order.", "The formation energy is relative to ferromagnetic fcc Ni, fcc Rh and fcc Ir.", "Our list of phases has no other structure of this formula, so none was compared.", "The magnetic orders were compared without spin–orbit coupling, which is strong on Rh, and can change which is lowest.", "r²SCAN can give a metal moments that are too large, or that the real one lacks, and can choose the wrong order."], "caution": "Some of these results are doubtful; see the notes after them.", "values": {"formation_energy_eV_per_atom": 0.027, "energy_above_hull_meV_per_atom": 41, "cohesive_energy_eV_per_atom": 5.43, "band_gap_eV": 0.0, "states_at_fermi_level_per_eV_per_atom": 1.03, "unenhanced_sommerfeld_coefficient_mJ_per_K2_per_mol_of_atoms": 2.42, "density_g_per_cm3": 13.23, "volume_Å3_per_atom": 12.94, "magnetic_order": "antiferromagnetic", "kind_of_order_is_decided_in_this_method": false, "net_moment_μB_per_formula_unit": 0.0, "formation_energy_with_spin_orbit_eV_per_atom": 0.022, "band_gap_with_spin_orbit_eV": 0.0, "states_at_fermi_level_with_spin_orbit_per_eV_per_atom": 1.04, "dimensions_of_bonding": 3, "is_polar": false, "nearest_neighbours_Å": {"Ni–Rh": 2.58, "Ir–Ir": 2.67}, "neighbours": {"Ni": "8 Rh (4 at 2.58 and 4 at 2.61 Å) and 4 Ni at 2.67 Å [cuboctahedron]", "Rh1": "8 Ni at 2.58 Å and 4 Rh at 2.67 Å [cuboctahedron]", "Rh2": "4 Ni at 2.61 Å, 4 Rh at 2.67 Å and 4 Ir at 2.67 Å [cuboctahedron]", "Ir": "4 Ir at 2.67 Å and 8 Rh at 2.67 Å [cuboctahedron]"}, "shortest_distances_of_other_pairs_Å": {"Ni–Ir": 3.7}, "lowest_mixture_of_other_formulas": [{"formula": "Ni4Rh", "space_group": "I4/m", "share_of_atoms": 0.417, "formation_energy_eV_per_atom": -0.002, "structure_is_from": "Alexandria"}, {"formula": "Rh2Ir", "space_group": "Immm", "share_of_atoms": 0.375, "formation_energy_eV_per_atom": -0.025, "structure_is_from": "Alexandria"}, {"formula": "Rh4Ir", "space_group": "I4/m", "share_of_atoms": 0.208, "formation_energy_eV_per_atom": -0.018, "structure_is_from": "Alexandria"}], "energy_above_that_mixture_meV_per_atom": 41}, "structure": {"cell": {"a": 2.669, "c": 10.897}, "sites": [["Ni", "2g", 0, 0, 0.1609], ["Rh", "1c", 0.5, 0.5, 0], ["Rh", "2h", 0.5, 0.5, 0.3262], ["Ir", "1b", 0, 0, 0.5]], "relaxed_in": "r²SCAN", "before_relaxation": {"source": "a calculated one from the Alexandria database", "space_group": "P4/mmm", "cell": {"a": 2.702, "c": 10.928}, "sites": [["Ni", "2g", 0, 0, 0.1607], ["Rh", "1c", 0.5, 0.5, 0], ["Rh", "2h", 0.5, 0.5, 0.325], ["Ir", "1b", 0, 0, 0.5]]}}, "notes_on_the_results": {"notes": ["The magnetic order is undecided, since the lowest states are too close to rank with confidence."]}, "run_times": {"relaxation_and_ground_state": ["The learned potential PET-OMat, first guess at the structure, which DFT may not use (6 atoms): 10 s on 4 vCPUs (AMD EPYC).", "r²SCAN single point, 12 runs: from 10 s (6 atoms, 144 k-points, spin-polarised) to 70 s (6 atoms, 576 k-points, spin-polarised, light settings) on 4 vCPUs (AMD EPYC), summing to 5.5 min.", "r²SCAN single point, 4 runs (spin-polarised): from 12 s to 23 s (both of those: 12 atoms, 288 k-points, light settings) on 16 vCPUs (AMD EPYC), summing to 74 s.", "r²SCAN relaxation, 3 runs (spin-polarised): from 11 s (6 atoms, 484 k-points, 5 steps) to 43 s (12 atoms, 264 k-points, 7 steps) on 16 vCPUs (AMD EPYC), summing to 96 s.", "r²SCAN relaxation (6 atoms, 484 k-points, 6 steps): 15 s on 4 vCPUs (AMD EPYC).", "r²SCAN single point, 4 runs (12 atoms, 288 k-points, spin-polarised, light settings): 27 s to 2.5 min each on 16 vCPUs (AMD EPYC), summing to 5.2 min.", "r²SCAN single point with band energies (12 atoms, 648 k-points, bands at 155 k-points, spin-polarised): 33 s on 16 vCPUs (AMD EPYC).", "r²SCAN single point with density of states (12 atoms, 162 k-points, 1,296-point k-mesh for the density of states, spin-polarised): 23 s on 16 vCPUs (AMD EPYC).", "r²SCAN+SOC single point with density of states (12 atoms, 162 k-points, 1,296-point k-mesh for the density of states): 50 s on 16 vCPUs (AMD EPYC).", "Together these used 3.0 vCPU-hours."]}}